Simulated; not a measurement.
{"title": "Diffusion of Pt through NbB₂, by Nb vacancies", "series": ["Guests in NbB₂, on the Nb site", "Pt in conducting borides, oxides and phosphides, on a metal's site"], "method": "Plane-wave PAW DFT in our DFT code, in a neutral periodic cell of the ideal crystal, of fixed size, at 0 K, with no zero-point energy or spin–orbit coupling. The learned potential PET-OMat-S 1.0 proposed starting structures, and gives none of the values. r²SCAN relaxed them with quicker settings: a 2×2×2 k-mesh, a smearing of 0.2 eV, coarser grids, larger cores for a host's late metals, and plane waves that fade out around 390 eV. r²SCAN's energies are single points at those structures, on a 6×6×5 mesh (interpolated from a coarser one) with that cutoff at 570 eV and a search for lower electronic and magnetic states, and are extrapolated from a smearing of 0.1 eV to none. PBEsol, RPBE and optB86b-vdW gave single points on the coarse mesh, with spin only where r²SCAN has moments and with those structures stretched to each one's own lattice, and take r²SCAN's correction for the mesh.", "search": "The potential found 10 forms and tried 72 paths between them. r²SCAN then made 14 relaxations, screened the saddles that could matter by single points, and made 11 climbing-image elastic bands, from bent starts. No saddle's vibrations were calculated. The search allows one vacancy, within 5.6 Å of the guest, and at most one host atom on a wrong site, so it leaves out clusters of vacancies. This is diffusion through the perfect lattice, while in a real film grain boundaries are often much faster.", "definitions": "The migration barrier is the highest saddle of the lowest path found on which the guest can travel without end, over the defect's lowest form. The pair has to travel as a whole, so the vacancy must also get round the guest, or leave it and come back. A binding energy is positive where the two attract. The activation energies are the highest saddle over the lone guest on its site, with and without the cost of making the vacancy, and hold at low temperature while few guests are paired. But where a vacancy costs less than the binding energy, most guests on these sites are paired in equilibrium, so the one with equilibrium vacancies counts from the pair, and equals the migration barrier. Clusters aren't allowed for. A guest that prefers another sort of site has to pay that difference too. A removed host atom joins its own pure element (body-centred cubic Nb; α-rhombohedral B), so energies for different sites aren't for one equilibrium. A relaxation volume is by how much the defect would swell the crystal at a fixed shape (which the bulk modulus also assumes), and directions are on the conventional cell's three axes.", "known_errors": "Against measurements, the main method's activation energies with equilibrium vacancies, taken at a pure element's chemical potential or midway between the two and not at these records' narrower limits, were 51% off on average (2.25 eV, and at worst 101% too high, for Mo in MoSi₂) for 10 cases in TiC, ZrC, NbC, NiAl, MoSi₂, TiSi₂, CoSi₂ and TiN, and 9 were too high. That misses our mark for the values. The other functionals erred alike. The cell's size and the search's limits explain a part. The rest, which wasn't tested, is probably that real samples are off stoichiometry, and diffuse by clusters of defects or along boundaries. So diffusion in a real film may be many decades faster. The barrier wasn't checked apart from the other terms. In tests, a final mesh 1.6 times as dense moved 9 barriers by 0.01 eV on average (0.4% of their size, and 0.03 eV at most), and 21 vacancies' formation energies by 0.03 eV on average (1.4% of their size, and 0.13 eV at most). Cells of twice the size moved 14 barriers by 0.09 eV on average (3.0% of their size, and 0.39 eV at most), and 12 vacancies' formation energies by 0.07 eV on average (2.3% of their size, and 0.29 eV at most). VASP in our DFT code's place moved 7 barriers by 0.01 eV on average (0.3% of their size, and 0.02 eV at most), and 4 vacancies' formation energies by 0.01 eV on average (0.3% of their size, and 0.02 eV at most). The search can miss a lower path or form. Of 53 routes that a test searched again, twice as hard and with other potentials, 4 ended with a saddle or a resting form over 0.1 eV lower, and 2 with one that much higher, by up to 23% of the barrier. Binding energies are less sure in proportion. The denser mesh moved 7 of them by 0.03 eV on average (9% of their size, and 0.06 eV at most), and the larger cells moved 10 by 0.04 eV (10%, and 0.14 eV at most).", "host": {"name": "NbB₂", "structure": "AlB₂ type", "space_group": "P6/mmm (191)", "r²SCAN lattice constants, Å": [3.102, 3.102, 3.324], "r²SCAN bulk modulus, GPa": 297, "supercell": "192 sites, at least 12.41 Å from their images", "formation energy, eV per atom": {"r²SCAN": -0.75, "PBEsol": -0.79, "RPBE": -0.71, "optB86b-vdW": -0.74}, "r²SCAN mean Bader charges, e": {"Nb": 1.42, "B": -0.71}}, "values": {"migration barrier, eV": {"r²SCAN": 5.0, "PBEsol": 5.23, "RPBE": 4.86, "optB86b-vdW": 4.94}, "vacancy's formation energy, eV": {"against pure Nb": {"r²SCAN": 1.35, "PBEsol": 1.87, "RPBE": 1.36, "optB86b-vdW": 1.57}}, "binding energy of the lowest pair, eV": {"r²SCAN": 0.57, "PBEsol": 0.47, "RPBE": 0.51, "optB86b-vdW": 0.5}, "activation energy at a fixed concentration of vacancies, eV": {"r²SCAN": 4.44, "PBEsol": 4.76, "RPBE": 4.35, "optB86b-vdW": 4.44}, "r²SCAN binding energy of a pair 5.37 Å apart, partly with the quicker settings, eV": 0.01, "the path's highest hop that moves the guest": {"in which": "the guest moves 1.33 Å", "its top over the lowest pair, eV": {"r²SCAN": 0.48, "PBEsol": 0.62, "RPBE": 0.51, "optB86b-vdW": 0.51}}, "directions": "That barrier is for travel within the (0 0 1) plane or any equivalent. A vacancy that goes further than 5.6 Å from the guest wasn't tried, and might open more directions at that barrier.", "migration barrier in all three dimensions (an upper bound), eV": {"r²SCAN": 7.65, "PBEsol": 8.02, "RPBE": 7.39, "optB86b-vdW": 7.67}, "agreement": "r²SCAN, PBEsol, RPBE and optB86b-vdW put the migration barrier from 4.86 to 5.23 eV, a spread of 7% of r²SCAN's value."}, "rates": {"about": "Each is log₁₀ of a rate in s⁻¹, as ν exp(−E/kT) with that functional's energy. ν is 5.2 THz, the frequency in a sine-shaped well of the limiting hop's r²SCAN height, length and mass. That leaves out the entropy and the number of equivalent hops, which can add two or more decades, and an error of 0.1 eV is 0.75 decades at 400 °C.", "one pair's passages over the highest saddle": {"100 °C": {"r²SCAN": -54.9, "PBEsol": -58.0, "RPBE": -53.0, "optB86b-vdW": -54.1}, "400 °C": {"r²SCAN": -24.8, "PBEsol": -26.5, "RPBE": -23.7, "optB86b-vdW": -24.3}, "800 °C": {"r²SCAN": -10.8, "PBEsol": -11.9, "RPBE": -10.1, "optB86b-vdW": -10.5}}}, "the lowest form, in r²SCAN": {"form": "The guest lies off the sites, 0.89 Å from the nearest. Empty sites: Nb (0.9 Å from the guest), Nb (2.2 Å from the guest).", "guest's nearest atoms' distances, Å": {"B": [2.1, 2.1, 2.1, 2.11, 2.57, 2.57, 2.58, 2.58]}, "guest's Bader charge, e": -0.44, "guest's Bader volume, Å³": 17.1, "guest's moment, μB": 0.0, "relaxation volume, Å³": -0.5, "atoms around the guest (x y z from it, Å)": "B 1.15 -0.16 1.75; B 1.15 -0.16 -1.75; B -0.45 -1.09 1.75; B -0.45 -1.09 -1.75; B 1.07 1.65 1.66; B 1.07 1.65 -1.66; B -1.98 -0.11 1.66; B -1.98 -0.11 -1.66; Nb 2.68 0.75 0.00; Nb -2.00 -1.95 0.00; B -0.46 2.54 1.65; B -0.46 2.54 -1.65; B -1.98 1.66 1.65; B -1.98 1.66 -1.65; B 2.66 -1.05 1.65; B 2.66 -1.05 -1.65; B -0.43 -2.83 -1.65; B -0.43 -2.83 1.65; Nb -0.45 0.77 3.37; Nb -0.45 0.77 -3.37"}, "the highest saddle, in r²SCAN": {"on a hop in which": "an atom of Nb moves 3.11 Å", "that atom's nearest atoms' distances, Å": {"B": [2.09, 2.09, 2.33, 2.33, 2.47, 2.47, 2.49, 2.49], "Pt": [2.7]}, "guest's nearest atoms' distances, Å": {"B": [2.14, 2.14, 2.31, 2.31, 2.31, 2.31], "Nb": [2.67, 2.68, 2.7]}, "guest's Bader charge, e": -0.61, "guest's Bader volume, Å³": 15.4, "guest's moment, μB": 0.0, "relaxation volume, Å³": 5.6, "atoms around the guest (x y z from it, Å)": "B 0.99 0.57 -1.80; B 0.99 0.57 1.80; B -0.61 1.41 -1.72; B -0.61 1.41 1.72; B 0.92 -1.24 -1.72; B 0.92 -1.24 1.72; Nb 1.03 2.47 0.00; Nb 2.66 -0.34 0.00; Nb -2.32 -1.38 0.00; B -2.18 0.45 -1.68; B -2.18 0.45 1.68; B -0.69 -2.12 -1.69; B -0.69 -2.12 1.69; Nb 0.85 -2.97 0.00; Nb -2.15 2.23 0.00; B -2.17 -1.25 -2.08; B -2.17 -1.25 2.08; B 2.53 1.46 -1.68; B 2.53 1.46 1.68"}, "path": {"about": "Energies here are r²SCAN's with the quicker settings, over form A, which is the lowest with the final ones. These hops can be repeated without end, and each round advances the guest by 1.55 Å along [1 0 0] on average.", "forms": {"A": {"energy, eV": 0.0, "form": "The guest lies off the sites, 0.89 Å from the nearest. Empty sites: Nb (0.9 Å from the guest), Nb (2.2 Å from the guest)."}}, "hops": [{"from": "A", "to": "A", "in which": "an atom of Nb moves 3.11 Å", "top, eV": 5.01}, {"from": "A", "to": "A", "in which": "the guest moves 1.33 Å", "top, eV": 0.46}]}, "notes_on_the_results": {"doubts": ["In r²SCAN this ideal crystal would gain by forming vacancies at any chemical potentials, so a real one probably differs from it, and nothing is given for an equilibrium."]}, "run_times": ["r²SCAN relaxation of the perfect supercell, in our DFT code (192 atoms): 84 s on 16 vCPUs (AMD EPYC).", "r²SCAN single points at the full cutoff, on the fine mesh with a search for lower electronic states, and on the coarse mesh, in our DFT code, 7 runs (191 to 192 atoms): 38 to 48 s each on one H100.", "single points in PBEsol, RPBE, optB86b-vdW, in our DFT code, 4 runs (191 to 192 atoms): 11 to 36 s each on one H100.", "relaxations of a reference crystal or molecule in each functional, in our DFT code, 8 runs (1 to 36 atoms): 7 to 83 s each on 8 vCPUs (AMD EPYC, AMD EPYC 9755, Intel Xeon 6975P-C).", "a search for forms and paths with the learned potential PET-OMat-S 1.0, which only proposes structures (191 atoms): 1,376 s on 8 vCPUs (AMD EPYC).", "a stretch of the search for the lowest path, which is many r²SCAN relaxations and elastic bands, in our DFT code (191 atoms): 506 s on one H100.", "a search for single sites' forms with the learned potential PET-OMat-S 1.0, which only proposes structures, 2 runs (191 to 192 atoms): 135 to 722 s each on 4 vCPUs (AMD EPYC).", "r²SCAN relaxations of one site, in our DFT code, 2 runs (191 to 192 atoms): 99 to 136 s each on 8 vCPUs (AMD EPYC, AMD EPYC 9755)."]}